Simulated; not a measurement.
{"material": "amorphous SiO₂/largely crystalline HfO₂ with an oxide layer of 75% Sr and 25% Ba", "family": "dipole layers between amorphous silica and largely crystalline hafnia", "design": {"dopant": "Ba", "codopant": "Sr", "share": 75}, "added_cations_1e14_per_cm2": {"Ba": 1.81, "Sr": 5.44}, "method": "Learned potentials made this structure. NEP89 quenched the two films, and PET-MAD relaxed them, and then, with every mass set to 25 u, melted the middle of the stack at 5000 K, held it at 3200 K for 4.5 ps, cooled it to 1400 K in 9 ps and then to 100 K, and relaxed it. r²SCAN at 500 eV (PAW, Γ point, dipole correction) then relaxed it for up to 12 steps, towards 0.12 eV/Å. Atoms tagged 0 stayed where the potentials put them, and those tagged 2 moved as one body. The undoped stacks' and crystalline oxides' values were calculated beforehand in the DFT code, with the same PAW files. A threshold shift is the vacuum step of a blank, which is the same stack with a layer of HfO₂, less this stack's.", "check_against_measurements": "This method missed its check: for six elements, differences between mean shifts were 0.32 V off, where 0.25 was allowed and predicting no change gives 0.44. That supports a large change's direction, and not its size. The other quantities are unchecked. No measured shift was compared for Ba. Measured with Sr alone, in other stacks: the most negative of five caps of unknown dose (Kirsch et al., Applied Physics Letters, 2008), whose shifts were 0.25 to 0.6 V in size (Sivasubramani et al., VLSI Symposium 2007).", "limits": "There is no silicon channel, gate metal or fixed charge, and the layer was put at the interface by hand. The potentials have no explicit long-range electrostatics. PET-MAD's energies favour large dipoles more than r²SCAN's do, so it probably exaggerates differences between layers. The slab's free faces can set its gap. The melt's height is fixed by an assumed volume for each oxide, which the added thickness mostly repeats.", "note": "This is one small glass. Its step scatters from glass to glass by 0.6 to 1.2 V, depending on the layer, so only the mean of many is a prediction. A state's shares are as the DFT code divides it among the atoms, and another division would give other shares.", "zero_of_the_shifts": "The blank only adds HfO₂ to HfO₂, which should shift nothing, yet its vacuum step lies 0.26 ± 0.05 V from that of the stack with no layer, for an unknown cause. So the zero of these shifts is unsure by about that much, and those from the blank were mostly more negative than the measured ones.", "threshold_shift_of_all_cells_V": {"mean": -1.08, "standard_error": 0.088, "cells": 127, "mean_from_the_stack_with_no_layer": -0.823}, "r2SCAN": {"vacuum_step_hafnia_less_silica_eV": -0.353, "slab_gap_eV": 3.852, "highest_filled_state_shares": {"Si": 0.0, "O": 0.93, "Hf": 0.04, "Sr": 0.02, "Ba": 0.01}, "lowest_empty_state_shares": {"Si": 0.12, "O": 0.61, "Hf": 0.01, "Sr": 0.22, "Ba": 0.05}, "threshold_shift_V": -1.48, "largest_force_left_eV_per_angstrom": 0.114, "dopants": {"Ba": {"effective_coordination_number": 6.84, "oxygen_bond_angstrom": 2.748, "share_of_its_oxygens_on_Si": 0.67, "share_of_its_oxygens_on_Hf": 0.4}, "Sr": {"effective_coordination_number": 4.6, "oxygen_bond_angstrom": 2.509, "share_of_its_oxygens_on_Si": 0.53, "share_of_its_oxygens_on_Hf": 0.53}}, "Si_O_Si_bridges": 43, "oxygens_on_one_Si": 10, "O_O_bonds": 0}, "structure_from_the_learned_potentials": {"cell_angstrom": [10.5, 10.5, 30.0], "elements": "Si O O O O Si O Si O O O O O O O O Si O O O O Si Si O Si Si Si Si O O O O O O O O O Si O O O Si Si O O O Si O Si Si Si Si O O Si O O O O O O O Si Si O O Si Si O Si O O Hf O O O Hf O O Hf O Hf Hf Hf O O O Hf Hf Hf O O O O O O O O O O O Hf O Hf Hf O O O Hf Hf O Hf O Hf O O O O O Hf Hf O O O O O Hf O O O O Hf Hf O Hf O O O O O O O Hf Hf O Sr O O Sr O O O Ba O Ba Sr Sr O Sr Sr", "tags": "1111100110011010000000000111011101111111110010011001101101101011000000012121111111212112121212121221222211211111112122222122211122122111222212221111111111111111", "positions_angstrom": [[1.592, 9.571, 11.824], [5.866, 4.527, 11.759], [8.727, 0.916, 11.591], [2.488, 10.324, 12.918], [4.191, 0.16, 10.709], [8.188, 0.898, 7.136], [1.486, 5.811, 5.487], [4.809, 5.827, 12.059], [0.522, 6.232, 12.384], [5.612, 6.841, 7.483], [10.018, 4.666, 8.746], [8.146, 3.273, 10.657], [9.207, 6.718, 14.267], [2.063, 1.444, 8.107], [8.805, 9.015, 10.638], [3.98, 1.221, 6.158], [5.26, 0.381, 6.729], [0.76, 6.857, 7.802], [5.217, 0.581, 8.33], [10.128, 4.132, 6.24], [8.543, 2.496, 7.462], [6.962, 6.324, 8.282], [1.515, 7.2, 6.396], [6.756, 0.891, 6.324], [4.861, 9.972, 9.438], [1.871, 6.422, 11.495], [9.388, 2.195, 10.838], [7.788, 9.434, 14.83], [9.312, 0.175, 6.162], [5.128, 7.112, 11.236], [8.421, 5.51, 11.954], [2.125, 8.043, 11.512], [3.102, 7.544, 6.61], [0.069, 9.566, 12.428], [3.148, 5.489, 11.972], [4.828, 5.993, 16.165], [6.296, 9.43, 10.062], [0.129, 2.897, 13.504], [1.505, 0.003, 10.425], [10.267, 1.687, 9.536], [6.875, 5.465, 9.664], [7.939, 6.551, 15.334], [1.259, 4.335, 6.2], [4.125, 8.691, 8.745], [1.557, 5.805, 10.045], [7.865, 5.227, 7.416], [2.407, 1.551, 6.477], [7.074, 7.925, 15.13], [9.629, 5.728, 13.036], [0.943, 5.465, 8.623], [9.067, 4.085, 7.495], [7.75, 9.145, 9.421], [8.005, 9.425, 13.145], [0.387, 9.993, 8.026], [9.042, 9.863, 11.993], [10.006, 4.382, 13.853], [1.448, 0.438, 5.781], [9.726, 1.922, 14.382], [4.962, 6.151, 13.649], [7.754, 7.709, 8.715], [0.044, 2.778, 11.838], [8.077, 10.421, 8.481], [7.344, 4.697, 11.001], [5.477, 5.224, 14.923], [0.643, 8.482, 5.843], [5.111, 9.277, 6.404], [0.287, 9.986, 6.403], [4.492, 8.036, 7.288], [2.027, 2.975, 5.743], [0.948, 0.635, 9.027], [1.867, 4.512, 7.703], [1.7, 2.797, 13.836], [8.452, 9.666, 22.975], [8.791, 4.536, 18.874], [4.572, 9.659, 24.461], [7.82, 2.719, 17.05], [10.035, 0.785, 20.383], [3.554, 7.812, 18.788], [8.798, 0.753, 18.854], [2.202, 6.159, 19.019], [6.024, 6.23, 20.473], [4.841, 7.897, 20.363], [0.618, 0.905, 24.072], [2.186, 9.717, 19.039], [7.337, 0.917, 22.691], [8.669, 6.222, 20.794], [6.31, 0.837, 18.792], [5.869, 0.912, 24.085], [7.479, 6.189, 18.995], [3.21, 6.15, 22.981], [3.477, 9.621, 20.794], [1.763, 9.652, 24.499], [6.277, 8.022, 18.603], [4.572, 6.154, 24.462], [3.503, 6.144, 20.824], [1.764, 6.15, 24.499], [8.826, 8.033, 18.865], [7.017, 6.166, 24.513], [1.767, 2.651, 24.498], [1.051, 7.943, 18.904], [4.622, 4.41, 22.497], [0.62, 7.903, 24.076], [4.618, 0.907, 22.5], [0.619, 4.402, 24.075], [2.441, 2.557, 18.789], [3.626, 0.811, 18.774], [4.575, 2.662, 24.454], [5.99, 2.671, 20.516], [7.459, 2.629, 18.936], [10.153, 7.909, 20.392], [6.319, 4.462, 18.767], [4.884, 0.916, 20.35], [3.497, 4.426, 18.742], [9.991, 4.514, 20.436], [9.865, 0.917, 22.488], [3.455, 2.628, 20.777], [9.869, 7.911, 22.492], [4.622, 7.902, 22.503], [9.822, 9.666, 24.446], [5.869, 4.412, 24.087], [8.455, 6.166, 22.98], [0.742, 6.125, 20.498], [7.34, 7.914, 22.695], [7.018, 2.663, 24.507], [7.015, 9.664, 24.504], [8.691, 9.658, 20.885], [4.88, 4.426, 20.284], [6.013, 9.619, 20.652], [2.091, 0.902, 22.684], [9.823, 6.16, 24.454], [8.948, 2.642, 20.756], [8.453, 2.667, 22.976], [3.208, 9.653, 22.982], [0.714, 9.627, 20.639], [7.456, 9.673, 19.239], [0.916, 3.764, 19.338], [9.867, 4.414, 22.491], [2.096, 7.901, 22.691], [7.34, 4.419, 22.696], [2.092, 4.402, 22.685], [1.096, 1.054, 19.173], [9.825, 2.662, 24.448], [5.871, 7.91, 24.089], [3.208, 2.654, 22.977], [7.126, 5.239, 14.829], [0.023, 7.905, 16.792], [8.42, 6.33, 16.837], [1.472, 5.846, 17.189], [1.159, 0.604, 15.391], [9.174, 9.584, 15.589], [5.03, 3.69, 14.777], [6.512, 10.394, 15.027], [5.175, 9.13, 12.604], [1.927, 2.534, 16.881], [10.043, 3.904, 16.767], [2.906, 1.978, 11.814], [2.87, 4.368, 15.771], [2.032, 9.572, 17.025], [7.094, 2.253, 14.954], [4.737, 8.305, 16.728]]}, "structure_after_r2SCAN": {"cell_angstrom": [10.5, 10.5, 30.0], "elements": "Si O O O O Si O Si O O O O O O O O Si O O O O Si Si O Si Si Si Si O O O O O O O O O Si O O O Si Si O O O Si O Si Si Si Si O O Si O O O O O O O Si Si O O Si Si O Si O O Hf O O O Hf O O Hf O Hf Hf Hf O O O Hf Hf Hf O O O O O O O O O O O Hf O Hf Hf O O O Hf Hf O Hf O Hf O O O O O Hf Hf O O O O O Hf O O O O Hf Hf O Hf O O O O O O O Hf Hf O Sr O O Sr O O O Ba O Ba Sr Sr O Sr Sr", "tags": "1111100110011010000000000111011101111111110010011001101101101011000000012121111111212112121212121221222211211111112122222122211122122111222212221111111111111111", "positions_angstrom": [[1.656, 9.575, 11.792], [5.851, 4.436, 11.622], [8.696, 0.822, 11.612], [2.568, 10.249, 12.926], [4.22, 0.137, 10.733], [8.188, 0.898, 7.136], [1.486, 5.811, 5.487], [4.804, 5.755, 11.864], [0.551, 6.136, 12.445], [5.612, 6.841, 7.483], [10.018, 4.666, 8.746], [8.126, 3.165, 10.62], [9.154, 6.482, 14.269], [2.063, 1.444, 8.107], [8.899, 8.992, 10.556], [3.98, 1.221, 6.158], [5.26, 0.381, 6.729], [0.76, 6.857, 7.802], [5.217, 0.581, 8.33], [10.128, 4.132, 6.24], [8.543, 2.496, 7.462], [6.962, 6.324, 8.282], [1.515, 7.2, 6.396], [6.756, 0.891, 6.324], [4.861, 9.972, 9.438], [1.863, 6.384, 11.505], [9.368, 2.093, 10.834], [7.792, 9.153, 14.714], [9.312, 0.175, 6.162], [5.122, 7.018, 11.013], [8.457, 5.387, 11.909], [2.131, 8.0, 11.545], [3.102, 7.544, 6.61], [0.131, 9.569, 12.421], [3.153, 5.42, 11.864], [4.734, 5.533, 15.911], [6.312, 9.425, 10.053], [0.151, 2.724, 13.454], [1.528, -0.054, 10.383], [10.223, 1.626, 9.512], [6.941, 5.433, 9.639], [7.805, 6.228, 15.216], [1.259, 4.335, 6.2], [4.125, 8.691, 8.745], [1.494, 5.836, 10.049], [7.865, 5.227, 7.416], [2.407, 1.551, 6.477], [7.026, 7.665, 15.046], [9.645, 5.558, 13.019], [0.943, 5.465, 8.623], [9.067, 4.085, 7.495], [7.768, 9.142, 9.415], [8.087, 9.138, 13.042], [0.387, 9.993, 8.026], [9.094, 9.764, 11.957], [9.977, 4.187, 13.807], [1.448, 0.438, 5.781], [9.736, 1.715, 14.29], [4.993, 6.097, 13.45], [7.754, 7.709, 8.715], [0.029, 2.672, 11.806], [8.077, 10.421, 8.481], [7.367, 4.609, 10.949], [5.361, 4.939, 14.569], [0.643, 8.482, 5.843], [5.111, 9.277, 6.404], [0.287, 9.986, 6.403], [4.492, 8.036, 7.288], [2.027, 2.975, 5.743], [0.948, 0.635, 9.027], [1.867, 4.512, 7.703], [1.703, 2.681, 13.835], [8.283, 9.075, 22.828], [8.63, 3.988, 18.706], [4.402, 9.068, 24.314], [7.679, 2.196, 16.874], [9.823, 0.196, 20.244], [3.357, 7.223, 18.67], [8.608, 0.16, 18.697], [1.997, 5.56, 18.935], [5.848, 5.644, 20.315], [4.668, 7.31, 20.22], [0.448, 0.313, 23.925], [1.998, 9.138, 18.945], [7.168, 0.326, 22.545], [8.485, 5.635, 20.641], [6.122, 0.258, 18.623], [5.699, 0.321, 23.939], [7.298, 5.614, 18.836], [3.04, 5.559, 22.834], [3.294, 9.031, 20.648], [1.593, 9.061, 24.352], [6.066, 7.449, 18.45], [4.402, 5.562, 24.316], [3.325, 5.537, 20.666], [1.594, 5.558, 24.353], [8.635, 7.464, 18.72], [6.847, 5.574, 24.366], [1.597, 2.06, 24.352], [0.867, 7.351, 18.783], [4.452, 3.818, 22.351], [0.45, 7.311, 23.93], [4.448, 0.316, 22.353], [0.449, 3.811, 23.928], [2.258, 1.975, 18.694], [3.442, 0.224, 18.647], [4.405, 2.07, 24.308], [5.834, 2.088, 20.352], [7.296, 2.037, 18.752], [9.952, 7.33, 20.252], [6.144, 3.88, 18.599], [4.722, 0.336, 20.205], [3.357, 3.839, 18.562], [9.801, 3.945, 20.29], [9.695, 0.325, 22.341], [3.294, 2.054, 20.625], [9.699, 7.32, 22.346], [4.452, 7.31, 22.356], [9.652, 9.074, 24.299], [5.699, 3.821, 23.941], [8.285, 5.574, 22.834], [0.544, 5.561, 20.402], [7.17, 7.322, 22.548], [6.848, 2.072, 24.361], [6.845, 9.072, 24.358], [8.504, 9.074, 20.732], [4.722, 3.839, 20.13], [5.834, 9.039, 20.503], [1.921, 0.311, 22.537], [9.653, 5.569, 24.307], [8.785, 2.066, 20.58], [8.283, 2.075, 22.83], [3.038, 9.062, 22.835], [0.526, 9.05, 20.488], [7.262, 9.085, 19.084], [0.79, 3.304, 19.172], [9.697, 3.823, 22.345], [1.926, 7.31, 22.544], [7.17, 3.828, 22.55], [1.922, 3.81, 22.539], [0.906, 0.511, 19.076], [9.656, 2.071, 24.301], [5.701, 7.318, 23.943], [3.038, 2.062, 22.83], [7.016, 4.95, 14.566], [-0.09, 7.4, 16.647], [8.205, 5.851, 16.706], [1.37, 5.328, 17.037], [0.953, 0.13, 15.314], [9.167, 9.277, 15.5], [4.881, 3.435, 14.204], [6.554, 10.175, 14.786], [5.188, 8.956, 12.556], [1.801, 1.961, 16.777], [9.971, 3.444, 16.653], [3.404, 2.033, 12.265], [2.941, 3.83, 15.889], [1.904, 8.995, 16.899], [7.165, 2.006, 14.699], [4.426, 7.803, 16.63]]}, "run_times": ["melt and quench of 2 cells with the learned potential PET-MAD, 64 runs (160 atoms): 2,636 to 7,212 s each on 4 vCPUs (AMD EPYC, Intel Xeon).", "r²SCAN relaxation, 127 runs (160 atoms): 93 to 1,221 s each on 16 vCPUs (AMD EPYC, Intel Xeon).", "HSE06 single point, 4 runs (160 atoms): 686 to 1,504 s each on 16 vCPUs (AMD EPYC, Intel Xeon)."]}